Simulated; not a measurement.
{"formula": "KHF2", "space_group": "I4/mcm", "property": "point defect", "of": {"defect": "interstitial Li"}, "method": {"name": "r²SCAN supercell at one k-point, searched from several starting structures in PBEsol, corrected for its size, and set against HSE06's band edges", "program": "VASP 6.6.1, with our DFT code for the band edges and the permittivity, and pydefect 0.10.1 for the correction"}, "notes": ["Charges from +1 to −1 were calculated, in a supercell of 64 atoms whose images lie 10.4 Å apart. There, at one mean-value k-point, away from Γ, VASP relaxed six defect structures with PBEsol, and then, with r²SCAN, the best at each charge that the defect held. A relaxation stops, often at its first step in the second functional, once it is predicted to gain under 4 meV more in the first or 8 meV in the second, and that gain is counted. One that runs out of steps may have up to 50 meV left. The size correction (after Kumagai and Oba) uses a static permittivity of 4.5 to 6.9 by axis.", "Only its likeliest places were calculated, so a lower one may have been missed. Only the nearest neighbours are listed, so longer bonds may be left out. HSE06 often makes so wide a gap too narrow, by a few tenths of an eV or, in the widest, by over 2 eV, so levels may lie further from one edge or both than is given, and one just inside the true gap may be missed. The edges' error also passes into the formation energies of charged states, and of those with a shallow or localised carrier.", "The remaining notes are on the crystal's structure and ground state.", "The gap of a halide in r²SCAN is typically 25 to 35% too narrow, by our tests."], "values": {"host_band_gap_eV": 9.4, "stable_charges": [1, 0], "transition_levels": [{"charges": "+1/0", "above_valence_band_eV": 9.18, "below_conduction_band_eV": 0.22, "kind": "shallow donor"}], "formation_energy_with_fermi_level_at_valence_band_top_eV": {"+1": -3.47, "0": 5.71}, "formation_energy_with_fermi_level_in_mid_gap_eV": 1.23, "growth_for_these_energies": {"favours_the_defect": "most", "chemical_potentials_from_elements_at_0_K_eV": {"Li": -3.2}, "in_equilibrium_with": ["H₂ gas at 1000 K and 1 bar", "solid KF from the Materials Project", "solid LiF from the Materials Project"]}}, "structure": {"cell": {"a": 5.615, "c": 6.731}, "sites": [["K", "4a", 0, 0, 0.25], ["H", "4d", 0, 0.5, 0], ["F", "8h", 0.1434, 0.6434, 0]], "relaxed_in": "r²SCAN", "starting_structure": "a measured one from the Crystallography Open Database"}, "ground_state": {"method": "r²SCAN", "program": "our DFT code", "energy_above_hull_meV_per_atom": 0, "magnetic_order": "none"}, "notes_on_the_results": {"notes": ["Aligned by the mean electrostatic potential, HSE06's valence-band top lies 1.09 eV below r²SCAN's, and its conduction-band bottom 0.31 eV above r²SCAN's, whose gap is 7.99 eV with the supercell's settings. Unless it is said below, a deep level stays put while those edges move, so its depth changes by that edge's shift.", "The level (+1/0) is shallow: no deeper state of its electron was found by a search that began in PBEsol, and a hydrogen-like model with a calculated band mass of 0.57 free-electron masses binds it by roughly 0.22 eV.", "At a charge of +1, it has 1 H at 1.77 Å and 4 F at 1.77 to 1.90 Å.", "From its element at 0 K, whatever else that would form, it costs 3.20 eV less.", "F₂ and H₂ are taken as no richer than at 1000 K and 1 bar, and all else is at 0 K. With the Fermi level less than 3.47 eV above the valence-band top its energy is below zero, so it would form until it had pushed the Fermi level back."], "on_the_method": {"known_error": "This sort of defect wasn't checked systematically, but donors' levels deeper than 0.1 eV were 0.4 eV from measured ones on average, and anion vacancies' 0.6 eV; formation energies were 0.5 eV off for Schottky and Frenkel pairs, nearly all in halides, and a like calculation of neutral oxygen vacancies was 0.8 eV off."}}, "run_times": {"this_property": ["Our DFT code, r²SCAN single point (8 atoms, 5×5×5 k-mesh): 5 s on 4 vCPUs (AMD EPYC).", "Our DFT code, HSE06 single point with band energies, 2 runs (8 atoms, 75 k-points): 11 s (bands at 1 k-point) and 13 s (bands at 2 k-points) on 16 vCPUs (AMD EPYC).", "Our DFT code, r²SCAN single point with band energies (8 atoms, 6×6×6 k-mesh, bands at 4 k-points): 6 s on 4 vCPUs (AMD EPYC).", "Our DFT code, r²SCAN DFPT Γ-point phonons, permittivity and Born charges with their ground state (8 atoms, 5×5×5 k-mesh, further k-points of its own for the field's response): 14 s on 16 vCPUs (AMD EPYC).", "pydefect, finite-size charge corrections, 6 runs: 2 to 3 s each on 4 vCPUs (AMD EPYC), summing to 16 s.", "Its runs, timed or not, include those on the perfect crystal, and any on an element, but not those behind its hull of competing phases."]}}